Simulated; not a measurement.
{"material": "amorphous Al₆₉Hf₃₁ oxynitride with 20% N", "nominal_atomic_percent": {"Al": 27.55, "Hf": 12.38, "N": 12.01, "O": 48.06}, "how_its_cells_were_made": "The learned potential PET-MAD-S 1.6 cooled 6 melts of about 100 atoms (starting temperature 4000 to 4400 K) at 89 to 97 K/ps, with its pressure corrected to DFT's, to 45% of their starting temperature, and then to 300 K in a few ps. VASP, in r²SCAN+rVV10 without spin, then relaxed each glass's atoms and volume at 0 K. Springs kept the hot anions from pairing. So fast a quench leaves more disorder than a real glass has, and the composition may really crystallise or unmix.", "cell": "Number 4 of 6. One cell's values scatter about the glass's.", "atoms_in_the_cell": {"Al": 26, "Hf": 13, "N": 12, "O": 47}, "structure": {"method": "A learned potential's quench, last relaxed in r²SCAN+rVV10 by our DFT code.", "cubic_cell_side_angstrom": 10.333, "positions_angstrom": {"Al": [[3.16, 10.0, 0.73], [8.17, 1.17, 2.05], [3.76, 7.21, 10.11], [6.46, 2.85, 0.95], [7.73, 0.74, 9.16], [5.3, 0.94, 2.86], [3.06, 1.87, 5.47], [2.37, 1.39, 3.04], [0.08, 6.91, 3.47], [9.69, 1.51, 7.18], [5.5, 9.89, 9.94], [0.91, 9.72, 5.09], [8.82, 9.05, 6.83], [0.07, 4.71, 5.86], [2.06, 8.56, 2.58], [5.21, 8.68, 2.61], [7.34, 2.97, 4.09], [0.19, 3.83, 8.94], [6.11, 5.13, 9.49], [7.68, 9.92, 4.09], [1.17, 7.23, 7.3], [2.25, 1.4, 8.58], [0.55, 2.33, 1.07], [0.08, 9.24, 9.01], [8.82, 6.41, 8.65], [7.82, 3.51, 7.09]], "Hf": [[5.96, 7.54, 7.42], [3.11, 4.77, 7.77], [2.19, 4.82, 3.13], [3.24, 9.22, 7.7], [3.09, 3.47, 0.34], [3.47, 7.4, 5.05], [8.95, 5.05, 1.53], [5.36, 4.65, 5.58], [10.15, 2.38, 4.16], [7.73, 6.69, 4.41], [5.24, 2.29, 7.48], [5.4, 5.64, 2.3], [8.52, 8.32, 0.96]], "N": [[1.92, 2.96, 2.17], [6.49, 2.9, 5.77], [3.73, 3.45, 6.2], [1.51, 1.13, 4.66], [6.17, 3.97, 8.09], [4.9, 10.11, 1.39], [9.36, 3.15, 5.93], [6.76, 4.71, 0.89], [6.62, 2.13, 2.61], [9.83, 7.78, 7.86], [8.67, 6.9, 2.59], [1.92, 8.41, 6.06]], "O": [[6.83, 6.14, 6.17], [0.5, 5.51, 2.28], [3.58, 5.05, 1.59], [6.63, 4.81, 3.87], [8.24, 2.1, 8.04], [10.18, 9.05, 0.37], [3.63, 8.64, 3.48], [9.91, 3.58, 0.26], [3.57, 0.12, 9.42], [4.78, 2.62, 0.61], [5.96, 7.3, 3.55], [7.16, 8.98, 7.28], [9.25, 4.79, 8.03], [5.09, 7.3, 1.21], [3.95, 1.61, 3.84], [7.73, 1.68, 0.36], [3.36, 0.89, 6.96], [1.38, 5.51, 6.83], [9.11, 6.46, 0.03], [8.84, 3.71, 3.14], [9.71, 6.13, 4.99], [3.49, 2.86, 8.67], [8.37, 1.23, 4.22], [7.03, 6.53, 8.85], [2.67, 8.22, 0.86], [1.15, 3.99, 4.63], [5.98, 0.79, 8.7], [2.47, 7.41, 8.56], [1.43, 10.09, 8.33], [7.26, 9.4, 10.1], [4.04, 5.45, 4.09], [4.58, 8.62, 6.28], [1.77, 1.79, 10.26], [0.74, 2.38, 7.97], [5.95, 9.93, 3.84], [9.91, 1.46, 2.17], [9.89, 0.0, 6.09], [1.75, 4.57, 9.35], [2.11, 10.33, 2.06], [4.81, 8.36, 9.04], [8.09, 9.74, 2.36], [1.93, 6.85, 3.62], [4.32, 5.58, 9.45], [4.25, 6.13, 6.67], [0.51, 8.76, 3.56], [9.18, 0.0, 8.41], [8.27, 8.57, 5.06]]}}, "density": {"method": "The volume that VASP's r²SCAN+rVV10 gave after the learned potential's quench.", "known_error": "It was 4% from the measured density (root mean square) in 45 oxide glasses and dense films.", "g_per_cm3": 5.93}, "thermal_conductivity": {"method": "Calculated by the harmonic theory of Allen and Feldman, in r²SCAN+rVV10 without spin, by our plane-wave PAW DFT code. That relaxed the cell's atoms again at its volume, to 0.003 eV/Å, and found its force constants by perturbation theory, at 500 eV and Γ. They were interpolated to 4×4×4 wavevectors, with the long-ranged forces of the Born charges. A mode's diffusivity sums its couplings to the others by the heat flux, and we gave that sum's delta function a Gaussian's standard deviation of 1.5 meV, which is four spacings of the lower half of the modes. The modes have Bose–Einstein statistics, and the structure is frozen at every temperature. Anharmonicity, the long free paths of sound waves, any electrons' heat and a film's interfaces are left out.", "known_error": "It usually reads low, and it failed its check on films. For about 55 bulk oxide glasses at room temperature, it gave a median 0.8 of the measured value, and 0.65 to 1.1 for eight in ten. About a quarter of those were measured as diffusivities, which we multiplied by our own heat capacities. For 19 oxide and nitride films the median was 0.8 too, but that range was 0.5 to 1.6, and it predicted the changes between one laboratory's films no better than assuming none. In–Zn and In–Ga–Zn oxides read 0.45 to 0.75, and no oxide of Hf or Zr could be checked. Other temperatures are nearly unchecked, and the cold values can be much lower still, as Si₃N₄'s was at 100 K.", "at_300_k_w_per_m_k": 0.95, "along_x_y_and_z_at_300_k_w_per_m_k": [0.973, 0.875, 1.0], "by_temperature_w_per_m_k": {"100 K": 0.358, "150 K": 0.562, "200 K": 0.728, "250 K": 0.856, "300 K": 0.95, "400 K": 1.07, "500 K": 1.14, "600 K": 1.19}}, "dielectric_response": {"method": "Perturbation theory in r²SCAN+rVV10 by our DFT code, on a shifted 2×2×2 mesh, with the ions' part from the harmonic modes at Γ. One soft mode can dominate that part in a cell.", "known_error": "These weren't themselves checked against measurements. In 356 oxide cells both constants were a median 2% above those of a method in VASP, whose static constant erred by about 25% against measured oxides. That one was 1.6 to 1.8 times too high for five of nine films with much La or Zr, and only 0.4 to 0.6 of the four highest measured constants, those of Nb₂O₅, SrTa₂O₆, LaLuO₃ and a bismuth borate.", "electronic_dielectric_constant": 3.85, "static_dielectric_constant": 13.2, "mean_born_charges_e": {"Al": 2.87, "Hf": 4.57, "N": -2.54, "O": -2.2}}, "run_times": ["r²SCAN+rVV10 relaxation, perturbation theory with a field and Allen–Feldman sums in our DFT code (98 atoms): 343 s on 16 vCPUs (AMD EPYC)."]}